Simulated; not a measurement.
{"material": "amorphous SiO₂/largely crystalline HfO₂ with an oxide layer of 75% Eu and 25% U", "family": "dipole layers between amorphous silica and largely crystalline hafnia", "design": {"dopant": "Eu", "codopant": "U", "share": 25}, "added_cations_1e14_per_cm2": {"Eu": 5.44, "U": 1.81}, "method": "Learned potentials made this structure. NEP89 quenched the two films, and PET-MAD relaxed them, and then, with every mass set to 25 u, melted the middle of the stack at 5000 K, held it at 3200 K for 4.5 ps, cooled it to 1400 K in 9 ps and then to 100 K, and relaxed it. r²SCAN in VASP at 420 eV (PAW, Γ point, dipole correction) then relaxed it for up to 12 steps, towards 0.12 eV/Å. Atoms tagged 0 stayed where the potentials put them, and those tagged 2 moved as one body. A threshold shift is the vacuum step of a blank, which is the same stack with a layer of HfO₂, less this stack's. The learned potential is poor for open 4f shells, so it melted Y in place of Eu, and only the DFT relaxation tells the two apart. There Eu is trivalent, with its 4f electrons held in the core, so their levels are left out of the gap. Our DFT code has no PAW file of Eu, Gd or Yb with 4f in the core, so VASP calculated these cells. The undoped ones are our DFT code's.", "check_against_measurements": "This method missed its check: for six elements, differences between mean shifts were 0.32 V off, where 0.25 was allowed and predicting no change gives 0.44. That supports a large change's direction, and not its size. The other quantities are unchecked. No measured shift was compared for Eu. No measured shift was compared for U.", "limits": "There is no silicon channel, gate metal or fixed charge, and the layer was put at the interface by hand. The potentials have no explicit long-range electrostatics. PET-MAD's energies favour large dipoles more than r²SCAN's do, so it probably exaggerates differences between layers. The slab's free faces can set its gap. The melt's height is fixed by an assumed volume for each oxide, which the added thickness mostly repeats.", "note": "This is one small glass. Its step scatters from glass to glass by 0.6 to 1.2 V, depending on the layer, so only the mean of many is a prediction. A state's shares are of its weight inside VASP's PAW spheres, and another division would give other shares.", "zero_of_the_shifts": "The blank only adds HfO₂ to HfO₂, which should shift nothing, yet its vacuum step lies 0.26 ± 0.05 V from that of the stack with no layer, for an unknown cause. So the zero of these shifts is unsure by about that much, and those from the blank were mostly more negative than the measured ones.", "threshold_shift_of_all_cells_V": {"mean": -0.337, "standard_error": 0.071, "cells": 123, "mean_from_the_stack_with_no_layer": -0.099}, "r2SCAN": {"vacuum_step_hafnia_less_silica_eV": -1.396, "slab_gap_eV": 1.479, "highest_filled_state_shares": {"O": 0.83, "Si": 0.01, "Hf": 0.0, "U": 0.13, "Eu": 0.03}, "lowest_empty_state_shares": {"O": 0.03, "Si": 0.0, "Hf": 0.01, "U": 0.96, "Eu": 0.0}, "threshold_shift_V": -0.231, "largest_force_left_eV_per_angstrom": 0.196, "dopants": {"Eu": {"effective_coordination_number": 5.01, "oxygen_bond_angstrom": 2.3, "share_of_its_oxygens_on_Si": 0.41, "share_of_its_oxygens_on_Hf": 0.52}, "U": {"effective_coordination_number": 5.28, "oxygen_bond_angstrom": 2.065, "share_of_its_oxygens_on_Si": 0.62, "share_of_its_oxygens_on_Hf": 0.31}}, "Si_O_Si_bridges": 39, "oxygens_on_one_Si": 18, "O_O_bonds": 0}, "structure_from_the_learned_potentials": {"cell_angstrom": [10.5, 10.5, 30.0], "elements": "O O O Si O Si Si Si O O O O O O Si O Si Si O O O O O O Si O Si O O Si Si Si O Si O O O Si Si O O O O O O O O Si O O O Si O Si O O O O O O Si O Si O Si O Si O Si O Si O O O O O O O Hf O O O O O O Hf Hf Hf O Hf O Hf O O Hf O O O O O O O O O O Hf O O Hf O O O O Hf O Hf Hf O O O O Hf O Hf O O Hf O O O Hf Hf O O Hf Hf Hf Hf O Hf Hf O O Hf U O O Eu O O U O O Eu O O O O Eu Eu Eu O O Eu O O O", "tags": "10100011111111100111100011000101010111110011101110101110000000100111000011211211212212221111122212121121122211221111222221211221111121222221222111111111111111111111111", "positions_angstrom": [[2.942, 9.68, 11.288], [4.009, 0.845, 5.931], [0.146, 3.676, 14.745], [4.506, 9.771, 6.046], [3.148, 3.468, 6.398], [2.521, 4.906, 6.995], [3.094, 5.042, 9.941], [9.164, 2.975, 9.453], [9.101, 9.985, 13.28], [9.432, 5.603, 10.964], [0.727, 4.854, 12.542], [0.587, 8.881, 12.512], [1.544, 5.365, 10.194], [8.681, 7.511, 12.646], [7.821, 0.446, 13.768], [4.399, 2.02, 8.291], [7.486, 9.611, 6.237], [4.636, 2.808, 9.635], [4.132, 1.587, 12.844], [5.474, 1.84, 10.664], [4.613, 9.655, 13.595], [7.993, 0.663, 6.096], [10.472, 0.589, 6.481], [8.596, 8.468, 5.823], [3.802, 9.058, 16.575], [6.93, 6.132, 11.159], [9.773, 7.464, 6.379], [3.448, 8.718, 5.335], [9.188, 4.302, 8.508], [2.925, 1.831, 13.878], [3.411, 1.947, 6.994], [8.299, 6.016, 12.084], [0.634, 7.739, 5.49], [1.325, 4.383, 13.943], [2.069, 1.305, 7.652], [1.689, 0.852, 13.902], [2.569, 7.296, 12.41], [9.478, 8.822, 12.167], [0.299, 4.725, 11.01], [8.038, 2.833, 10.596], [2.666, 6.396, 6.287], [0.243, 10.16, 8.876], [9.305, 8.857, 10.53], [3.308, 3.454, 10.287], [2.582, 3.426, 13.52], [9.349, 5.873, 6.306], [5.722, 9.888, 9.933], [1.9, 8.447, 11.557], [1.224, 8.041, 10.116], [8.902, 1.745, 8.374], [5.841, 3.921, 9.664], [9.834, 4.478, 7.02], [4.238, 5.92, 10.659], [6.52, 3.143, 10.981], [0.006, 3.228, 10.37], [1.863, 9.152, 7.175], [10.144, 7.732, 7.956], [6.03, 9.548, 5.464], [9.42, 3.087, 6.215], [0.948, 4.583, 7.169], [9.185, 1.55, 6.774], [3.348, 5.159, 8.352], [5.573, 6.864, 10.592], [7.209, 9.273, 7.8], [2.166, 7.961, 6.061], [3.74, 10.47, 17.411], [10.432, 8.634, 9.334], [8.319, 5.058, 13.39], [1.078, 0.036, 7.536], [4.611, 9.432, 7.644], [5.838, 8.989, 8.598], [5.655, 7.423, 8.987], [0.107, 2.349, 18.956], [0.48, 5.966, 18.767], [1.682, 4.211, 24.613], [2.622, 3.857, 20.059], [8.99, 2.428, 16.962], [4.121, 0.702, 24.663], [9.863, 0.733, 17.764], [1.006, 0.803, 16.648], [1.718, 2.464, 22.656], [5.679, 4.447, 20.905], [1.681, 0.711, 24.609], [6.934, 7.706, 24.614], [0.357, 0.659, 21.108], [5.559, 4.205, 23.14], [0.311, 4.208, 23.137], [8.227, 5.954, 24.237], [0.325, 4.235, 21.065], [7.163, 9.474, 16.872], [9.344, 9.696, 16.518], [1.464, 5.81, 20.527], [8.118, 10.243, 18.751], [4.124, 4.204, 24.664], [5.559, 0.703, 23.141], [9.372, 0.707, 24.665], [5.331, 8.669, 16.174], [1.72, 9.456, 22.655], [5.799, 9.308, 18.764], [9.375, 4.206, 24.663], [0.372, 9.583, 18.85], [0.775, 7.703, 20.948], [9.69, 2.459, 22.847], [2.557, 1.016, 19.858], [6.674, 3.842, 15.57], [8.225, 9.454, 24.239], [9.695, 9.459, 22.85], [4.442, 2.454, 22.85], [7.12, 9.397, 20.385], [5.814, 5.974, 18.749], [6.969, 5.956, 22.654], [9.693, 5.956, 22.844], [0.703, 7.287, 16.555], [4.427, 4.296, 19.356], [5.811, 7.72, 20.942], [9.662, 4.053, 17.988], [8.224, 2.456, 24.24], [4.444, 9.453, 22.847], [6.97, 9.45, 22.656], [6.934, 4.208, 24.61], [1.683, 7.705, 24.607], [4.424, 0.474, 19.348], [1.72, 5.953, 22.651], [8.618, 3.676, 14.88], [8.398, 4.782, 19.407], [4.444, 5.954, 22.847], [0.308, 0.71, 23.14], [5.751, 0.43, 20.864], [4.543, 2.4, 18.649], [6.822, 0.301, 12.497], [1.492, 9.602, 20.468], [1.246, 2.44, 20.573], [9.375, 7.704, 24.66], [8.228, 7.668, 20.067], [0.311, 7.705, 23.135], [5.562, 7.703, 23.14], [2.975, 5.953, 24.236], [2.974, 2.455, 24.238], [4.124, 7.703, 24.664], [7.169, 5.887, 20.426], [2.975, 9.452, 24.238], [6.967, 2.454, 22.657], [6.931, 0.705, 24.61], [4.545, 7.658, 19.308], [2.01, 5.945, 16.932], [8.366, 1.933, 13.974], [6.202, 3.681, 12.415], [9.664, 7.838, 18.212], [8.797, 5.091, 16.537], [3.324, 6.197, 19.864], [4.936, 10.25, 11.833], [2.053, 5.571, 14.832], [5.282, 7.989, 11.746], [2.596, 2.182, 17.16], [7.747, 7.641, 17.072], [3.409, 7.755, 17.577], [1.142, 4.073, 17.156], [5.112, 5.904, 14.801], [5.055, 3.77, 14.172], [0.724, 9.84, 14.958], [4.113, 7.546, 13.805], [7.166, 10.409, 15.137], [3.43, 9.155, 20.046], [6.575, 5.832, 16.463], [3.654, 2.167, 15.337], [3.607, 4.798, 17.396], [2.753, 8.846, 15.357]]}, "structure_after_r2SCAN": {"cell_angstrom": [10.5, 10.5, 30.0], "elements": "O O O Si O Si Si Si O O O O O O Si O Si Si O O O O O O Si O Si O O Si Si Si O Si O O O Si Si O O O O O O O O Si O O O Si O Si O O O O O O Si O Si O Si O Si O Si O Si O O O O O O O Hf O O O O O O Hf Hf Hf O Hf O Hf O O Hf O O O O O O O O O O Hf O O Hf O O O O Hf O Hf Hf O O O O Hf O Hf O O Hf O O O Hf Hf O O Hf Hf Hf Hf O Hf Hf O O Hf U O O Eu O O U O O Eu O O O O Eu Eu Eu O O Eu O O O", "tags": "10100011111111100111100011000101010111110011101110101110000000100111000011211211212212221111122212121121122211221111222221211221111121222221222111111111111111111111111", "positions_angstrom": [[2.956, 9.533, 11.32], [4.009, 0.845, 5.931], [0.052, 3.416, 14.659], [4.506, 9.771, 6.046], [3.148, 3.468, 6.398], [2.521, 4.906, 6.995], [3.11, 5.004, 9.935], [9.175, 2.962, 9.443], [9.13, 9.849, 13.252], [9.463, 5.567, 10.931], [0.694, 4.759, 12.535], [0.575, 8.649, 12.476], [1.566, 5.327, 10.205], [8.614, 7.429, 12.609], [7.84, 0.285, 13.743], [4.399, 2.02, 8.291], [7.486, 9.611, 6.237], [4.66, 2.764, 9.647], [4.072, 1.419, 12.807], [5.49, 1.783, 10.674], [4.694, 9.545, 13.602], [7.993, 0.663, 6.096], [10.472, 0.589, 6.481], [8.596, 8.468, 5.823], [3.879, 8.754, 16.486], [6.943, 6.03, 11.085], [9.773, 7.464, 6.379], [3.448, 8.718, 5.335], [9.188, 4.302, 8.508], [2.806, 1.568, 13.813], [3.411, 1.947, 6.994], [8.296, 5.936, 12.014], [0.634, 7.739, 5.49], [1.241, 4.13, 13.89], [2.069, 1.305, 7.652], [1.639, 0.521, 13.799], [2.565, 7.102, 12.322], [9.473, 8.703, 12.125], [0.318, 4.672, 10.989], [8.074, 2.797, 10.609], [2.666, 6.396, 6.287], [0.243, 10.16, 8.876], [9.314, 8.786, 10.5], [3.336, 3.423, 10.296], [2.421, 3.128, 13.409], [9.349, 5.873, 6.306], [5.733, 9.869, 9.934], [1.906, 8.295, 11.517], [1.249, 7.995, 10.049], [8.902, 1.745, 8.374], [5.877, 3.862, 9.674], [9.834, 4.478, 7.02], [4.275, 5.862, 10.643], [6.55, 3.069, 10.984], [0.033, 3.185, 10.339], [1.863, 9.152, 7.175], [10.144, 7.732, 7.956], [6.03, 9.548, 5.464], [9.42, 3.087, 6.215], [0.948, 4.583, 7.169], [9.185, 1.55, 6.774], [3.348, 5.159, 8.352], [5.602, 6.799, 10.541], [7.209, 9.273, 7.8], [2.166, 7.961, 6.061], [3.797, 10.144, 17.346], [10.45, 8.62, 9.31], [8.31, 4.972, 13.315], [1.078, 0.036, 7.536], [4.611, 9.432, 7.644], [5.838, 8.989, 8.598], [5.655, 7.423, 8.987], [0.265, 2.063, 18.792], [0.552, 5.607, 18.661], [1.709, 3.88, 24.505], [2.657, 3.532, 19.995], [8.934, 2.09, 17.019], [4.148, 0.371, 24.555], [9.867, 0.426, 17.721], [0.975, 0.48, 16.577], [1.744, 2.134, 22.548], [5.698, 4.122, 20.832], [1.708, 0.38, 24.501], [6.96, 7.375, 24.506], [0.375, 0.349, 21.006], [5.585, 3.874, 23.032], [0.337, 3.877, 23.029], [8.253, 5.623, 24.129], [0.352, 3.899, 20.967], [7.195, 9.206, 16.81], [9.33, 9.393, 16.487], [1.484, 5.474, 20.441], [8.126, 9.929, 18.713], [4.15, 3.873, 24.556], [5.585, 0.372, 23.033], [9.398, 0.376, 24.557], [5.405, 8.38, 16.056], [1.746, 9.125, 22.547], [5.809, 8.969, 18.694], [9.401, 3.875, 24.555], [0.385, 9.287, 18.785], [0.788, 7.371, 20.834], [9.716, 2.128, 22.739], [2.578, 0.685, 19.77], [6.668, 3.592, 15.481], [8.252, 9.123, 24.131], [9.722, 9.128, 22.742], [4.468, 2.123, 22.742], [7.121, 9.078, 20.312], [5.805, 5.664, 18.721], [6.995, 5.626, 22.546], [9.72, 5.626, 22.736], [0.792, 7.015, 16.478], [4.453, 3.967, 19.29], [5.805, 7.39, 20.871], [9.649, 3.732, 17.877], [8.25, 2.125, 24.132], [4.47, 9.122, 22.739], [6.996, 9.12, 22.548], [6.96, 3.877, 24.502], [1.71, 7.374, 24.499], [4.446, 0.146, 19.27], [1.746, 5.622, 22.543], [8.554, 3.551, 14.716], [8.417, 4.52, 19.298], [4.47, 5.623, 22.739], [0.334, 0.379, 23.032], [5.753, 0.085, 20.792], [4.594, 2.074, 18.639], [6.842, 0.174, 12.468], [1.506, 9.287, 20.383], [1.277, 2.114, 20.485], [9.402, 7.373, 24.552], [8.204, 7.35, 20.023], [0.337, 7.374, 23.027], [5.588, 7.372, 23.032], [3.001, 5.622, 24.128], [3.0, 2.124, 24.13], [4.15, 7.372, 24.556], [7.174, 5.572, 20.351], [3.001, 9.122, 24.13], [6.994, 2.123, 22.549], [6.957, 0.374, 24.502], [4.55, 7.346, 19.265], [2.059, 5.634, 16.888], [8.358, 1.782, 13.899], [6.226, 3.582, 12.429], [9.675, 7.489, 18.175], [8.814, 4.799, 16.453], [3.301, 5.876, 19.71], [4.94, 10.162, 11.829], [2.019, 5.25, 14.823], [5.347, 7.918, 11.709], [2.54, 1.892, 17.206], [7.754, 7.375, 17.012], [3.517, 7.426, 17.47], [1.132, 3.811, 16.995], [4.971, 5.638, 14.82], [4.943, 3.508, 14.143], [0.703, 9.46, 14.918], [4.173, 7.352, 13.706], [7.213, 10.221, 15.114], [3.428, 8.832, 19.953], [6.502, 5.598, 16.436], [3.5, 1.904, 15.278], [3.649, 4.43, 17.331], [2.821, 8.566, 15.282]]}, "run_times": ["melt and quench of 2 cells with the learned potential PET-MAD, 64 runs (167 atoms): 3,577 to 6,317 s each on 4 vCPUs (AMD EPYC, Intel Xeon).", "r²SCAN relaxation in VASP, 128 runs (167 atoms): 1,064 to 16,756 s each on 16 vCPUs (AMD EPYC, Intel Xeon).", "HSE06 single point in VASP, 4 runs (167 atoms): 1,799 to 2,546 s each on 16 vCPUs (AMD EPYC)."]}